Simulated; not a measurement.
{"formula": "In6SnBi", "space_group": "P4/mmm", "property": "optical response and colour of a metal", "method": {"name": "r²SCAN", "program": "dft", "known_error": "In our tests on 21 metals, its reflectance near 633 nm missed the measured one by 4 percentage points in the median, but by 19 to 28 in copper, TiN and AuAl₂, and in an earlier test by 38 in VN."}, "notes": ["The spectrum is that of independent particles, without local fields or spin–orbit coupling. The free electrons' damping isn't calculated, but taken as 0.1 eV. The transitions between bands are smeared by 0.1 eV, and their lifetimes, which would smooth peaks and dips, are left out.", "A reflectance is a flat surface's at normal incidence, and the colour is that of its mirror reflection in daylight. They and ε are means over polarisations. The film is free-standing and has that mean ε, and the sunlight is AM1.5G. The sphere is far smaller than the wavelength, and a value for a range is a mean over photon energy.", "The lowest plasmon is taken as the first energy at which ε₁ rises through zero with an ε₂ under 2, or under 5 if that zero is sharp. The strongest peak of energy loss can lie far higher. Over 8 eV ε₁ often grazes zero, so the plasmon can be many eV wide, and another zero could have counted. Its energy hasn't been tested against measurement.", "The remaining notes are on the crystal's structure and ground state.", "r²SCAN puts grey tin, the reference for Sn, about 0.1 eV per atom too far below white tin, the metal (against the real difference in Mehl et al., arXiv:2010.07168). So a metal's formation energy can be about 0.1 eV too high for each Sn atom, as our fit to measured intermetallics also finds, with a wide scatter. That changes its energy above the hull only where elemental Sn is a competing phase."], "structure": {"cell": {"a": 4.971, "c": 8.866}, "sites": [["In", "1a", 0, 0, 0], ["In", "1b", 0, 0, 0.5], ["In", "4i", 0, 0.5, 0.2439], ["Sn", "1c", 0.5, 0.5, 0], ["Bi", "1d", 0.5, 0.5, 0.5]], "relaxed_in": "r²SCAN", "starting_structure": "a calculated one from the Alexandria database"}, "values": {"unscreened_plasma_energy_of_free_electrons_eV": 7.96, "least_unscreened_plasma_energy_over_polarisations_eV": 7.83, "polarisation_of_plasmon_and_onset": "none, as they are those of the mean ε", "lowest_plasmon_eV": 11.31, "interband_onset_eV": null, "reflectance_percent": {"450 nm": 83, "550 nm": 83, "633 nm": 84, "650 nm": 84}, "permittivity_at_633_nm": {"ε1": -34, "ε2": 21}, "interband_ε2": {"0.5 eV": 144, "0.75 eV": 103, "1 eV": 61, "1.25 eV": 47, "1.5 eV": 30, "2 eV": 19, "3 eV": 8.2, "5 eV": 1.6}, "plasmonic_quality_−ε1/ε2_at_633_nm": 1.6, "colour_CIELAB": {"L*": 93, "a*": 0, "b*": 0, "C*": 1}, "sunlight_absorbed_by_an_opaque_piece_percent": 14, "daylight_through_a_10_nm_film_percent": 14, "width_of_hyperbolic_range_eV": 0.0, "absorption_of_a_small_sphere_in_water_um2_per_um3": {"400 to 700 nm": 5.9, "700 to 1350 nm": 1.3}, "mean_interband_ε2_from_800_to_2500_nm": 70}, "ground_state": {"method": "r²SCAN", "program": "dft", "energy_above_hull_meV_per_atom": 86, "magnetic_order": "none"}, "notes_on_the_results": {"notes": ["The free electrons' plasma energy is 7.96 eV (7.8 across c and 8.2 along c). With the transitions between bands, the lowest plasmon lies at 11.31 eV, where the mean ε₁ rises through zero and ε₂, with the free electrons' part, is 0.16.", "The mean ε₂ of the transitions between bands is already over 1 at 0.3 eV, the lowest energy that is looked at, so no onset is given. A clear window, in which it stays under 1 just above the plasmon, is looked for only where the plasmon lies under 5 eV.", "At 633 nm, depending on the polarisation, it reflects 85% across c and 83% along c, a contrast of 3 points by the unrounded values.", "The absorption of a small sphere of it in water has no strong, clear peak between 0.5 and 5 eV, but rises to 72 μm² per μm³ by 5 eV. The sphere's plasmon needs ε₁ near −3.5 and a small ε₂."]}, "run_times": {"this_property": ["r²SCAN single point with independent-particle optics (8 atoms, 294 k-points, 147-point k-mesh for the optics, 117 bands, k·p interpolation between the k-points): 87 s on 4 vCPUs (AMD EPYC)."]}}